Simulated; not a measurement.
{"formula": "Ra2CrTaO6", "space_group": "Fm-3m", "property": "magnetic ground state among collinear orders", "method": {"name": "r²SCAN+U (U = 1 eV on Cr)", "program": "dft", "known_error": "On oxides and halides with a U in our tests, it told rightly whether a magnet has a net moment or is an antiferromagnet in 158 of 184, missed measured ordered moments by 0.3 μB on average, and gave an order to 10 of 11 that really have none."}, "notes": ["The moments are spins alone, and a site's is that within a sphere whose radius is about 0.4 of its atom's shortest bond.", "The values with spin–orbit coupling rest on a further run, with no atom moved and the spins started along c. All the others leave it out.", "Nearly all the compounds of Ra from which the hull is built are copies of like elements' compounds, so a missing competing phase is likelier than usual.", "In our tests on oxides, the gap in r²SCAN with a U missed measured ones by 0.5 eV on average, and was about as often too wide as too narrow."], "caution": "Some of these results are doubtful; see the notes after them.", "values": {"magnetic_order": "antiferromagnetic", "kind_of_order_is_decided_in_this_method": true, "net_moment_μB_per_formula_unit": 0.0, "site_moments_μB": {"Cr": [2.49, -2.49]}, "with_spin_orbit": {"sizes_of_spin_moments_μB": {"Cr": 2.49}}, "without_it_on_the_same_k_points": {"sizes_of_spin_moments_μB": {"Cr": 2.49}}, "list_of_orders": [{"order": "the ground state's order (spins opposed in 2/3 of the Cr–Cr pairs at 5.78 Å)", "energy_meV_per_magnetic_atom": -13.9}, {"order": "spins opposed in half of the Cr–Cr pairs at 5.78 Å", "energy_meV_per_magnetic_atom": -13.1}, {"order": "parallel spins", "energy_meV_per_magnetic_atom": 0}, {"order": "no moments", "energy_meV_per_magnetic_atom": 3066}]}, "structure": {"cell": {"a": 8.171}, "sites": [["Ra", "8c", 0.25, 0.25, 0.25], ["Cr", "4a", 0, 0, 0], ["Ta", "4b", 0.5, 0.5, 0.5], ["O", "24e", 0.2533, 0, 0]], "relaxed_in": "r²SCAN+U (U = 1 eV on Cr)", "starting_structure": "a guess, made by putting other elements into a known structure and scaling its cell"}, "ground_state": {"method": "r²SCAN+U", "program": "dft", "energy_above_hull_meV_per_atom": 28}, "notes_on_the_results": {"notes": ["By their coarse meshes of k-points, the list's energies can be several meV off.", "The crystal lies 28 meV per atom above another structure of this formula, one built by analogy with a form of Ba₂CrTaO₆, in space group P6_3/mmc.", "Spins are opposed in 2/3 of the Cr–Cr pairs at 5.78 Å and in none at 8.17 Å. The spins form alternating (100) layers, 4.1 Å apart.", "This is the lowest state found from four collinear starts. The list's distances and energies, per Cr, are from rougher runs with fewer k-points, on the structure relaxed from parallel spins. With the full k-points, and relaxed only where that promised a gain, this state lies 13.8 meV per Cr below parallel spins. Relaxing this order promised next to no gain, so its structure is the one to which the parallel start relaxed. In rougher runs, whose k-points may differ, another magnetic order lies only 0.8 meV per Cr above the one that is given, and has a gap in r²SCAN+U that is about 0.4 eV wider. In the list, the state at +3066 is a metal."]}}